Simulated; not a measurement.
{"formula": "ScMn4Al8", "space_group": "I4/mmm", "property": "optical response and colour of a metal", "method": {"name": "r²SCAN", "program": "dft", "known_error": "In our tests on 21 metals, its reflectance near 633 nm missed the measured one by 4 percentage points in the median, but by 19 to 28 in copper, TiN and AuAl₂, and in an earlier test by 38 in VN."}, "notes": ["The spectrum is that of independent particles, without local fields or spin–orbit coupling. The free electrons' damping isn't calculated, but taken as 0.1 eV. The transitions between bands are smeared by 0.1 eV, and their lifetimes, which would smooth peaks and dips, are left out.", "A reflectance is a flat surface's at normal incidence, and the colour is that of its mirror reflection in daylight. They and ε are means over polarisations. The film is free-standing and has that mean ε, and the sunlight is AM1.5G. The sphere is far smaller than the wavelength, and a value for a range is a mean over photon energy.", "These are the figures of the magnetic order that is given, and can change much with that order. The plasma energy and colour can be far off if the moments are false.", "The lowest plasmon is taken as the first energy at which ε₁ rises through zero with an ε₂ under 2, or under 5 if that zero is sharp. The strongest peak of energy loss can lie far higher. Over 8 eV ε₁ often grazes zero, so the plasmon can be many eV wide, and another zero could have counted. Its energy hasn't been tested against measurement.", "The remaining notes are on the crystal's structure and ground state.", "r²SCAN can give a metal moments that are too large, or that the real one lacks, and can choose the wrong order."], "caution": "The crystal's structure or ground state is in some doubt; see the notes after the results.", "values": {"unscreened_plasma_energy_of_free_electrons_eV": 2.69, "least_unscreened_plasma_energy_over_polarisations_eV": 2.31, "polarisation_of_plasmon_and_onset": "along c", "lowest_plasmon_eV": 17.43, "interband_onset_eV": null, "reflectance_percent": {"450 nm": 52, "550 nm": 54, "633 nm": 57, "650 nm": 57}, "permittivity_at_633_nm": {"ε1": -0.34, "ε2": 24}, "interband_ε2": {"0.5 eV": 66, "0.75 eV": 49, "1 eV": 42, "1.25 eV": 34, "1.5 eV": 29, "2 eV": 23, "3 eV": 13, "5 eV": 12}, "plasmonic_quality_−ε1/ε2_at_633_nm": 0.01, "colour_CIELAB": {"L*": 79, "a*": 0, "b*": 3, "C*": 3}, "sunlight_absorbed_by_an_opaque_piece_percent": 42, "daylight_through_a_10_nm_film_percent": 21, "width_of_hyperbolic_range_eV": 0.0, "absorption_of_a_small_sphere_in_water_um2_per_um3": {"400 to 700 nm": 15, "700 to 1350 nm": 4.4}, "mean_interband_ε2_from_800_to_2500_nm": 42}, "structure": {"cell": {"a": 8.786, "c": 5.046}, "sites": [["Sc", "2a", 0, 0, 0], ["Mn", "8f", 0.25, 0.25, 0.25], ["Al", "8i", 0.3381, 0, 0], ["Al", "8j", 0.2813, 0.5, 0]], "relaxed_in": "r²SCAN", "starting_structure": "a measured one from the Crystallography Open Database"}, "ground_state": {"method": "r²SCAN", "program": "dft", "energy_above_hull_meV_per_atom": 17, "magnetic_order": "antiferromagnetic"}, "notes_on_the_results": {"notes": ["The free electrons' plasma energy is 2.69 eV (2.3 across c and 3.3 along c). The plasmon is given for light polarised along c, where the crystal conducts best. That polarisation's ε₁ first rises through zero at 0.70 eV, but with an ε₂ of 48 that is too damped to count as a plasmon. The lowest zero that is sharp, or has little loss, is the plasmon at 17.43 eV.", "For light polarised along c, the ε₂ of the transitions between bands is already over 1 at 0.3 eV, the lowest energy that is looked at, so no onset is given. A clear window, in which it stays under 1 just above the plasmon, is looked for only where the plasmon lies under 5 eV.", "At 633 nm, by axis, ε is 0.86 + 27i across c and −2.7 + 19i along c.", "The absorption of a small sphere of it in water has no strong, clear peak between 0.5 and 5 eV, but rises to 44 μm² per μm³ by 5 eV. The sphere's plasmon needs ε₁ near −3.5 and a small ε₂.", "From 3.45 eV to 5.18 eV, ε₁ is negative for one polarisation and positive for another, and that is the widest of several such stretches. But to count as hyperbolic it has to be larger in size than ε₂ in both, and no such range is 0.05 eV wide. Within that stretch it comes nearest at 4.86 eV, where ε is −3.0 + 11i across c and 3.1 + 12i along c.", "The remaining notes are on the crystal's structure and ground state.", "Against the structure on which the magnetic orders were first compared, the lowest one's relaxation strains the crystal by up to 2.7%."]}, "run_times": {"this_property": ["r²SCAN single point with independent-particle optics (26 atoms, 250 k-points, 168 empty bands, spin-polarised): 31 min on 16 vCPUs (AMD EPYC)."]}}